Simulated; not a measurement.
{"formula": "B4C", "space_group": "Cm", "property": "Raman spectrum", "method": {"name": "harmonic modes at Γ, from force constants, Born charges and Raman tensors by perturbation theory in r²SCAN, with Placzek's formula for a powder's areas at 532 nm and 300 K, off resonance", "program": "The DFT code, with our own scripts for the modes, their symmetries and their areas", "known_error": "In our tests on 40 insulators, half of 110 measured Raman lines were met within 1.4%, and nine in ten within 7%; the line of largest area was the one that is measured strongest in 8 of 10 crystals (whose spectra we took from memory), and no efficiency was set against a measured one."}, "notes": ["Strongest means of largest area. Widths aren't calculated, and a narrow line may stand taller.", "Stability away from Γ wasn't calculated.", "The remaining notes are on the crystal's structure and ground state.", "The gap in r²SCAN is typically 20 to 30% too narrow, by our tests."], "caution": "Some of these results are doubtful; see the notes after them.", "structure": {"cell": {"a": 8.753, "b": 5.594, "c": 5.045, "beta": 118.8}, "sites": [["B", "2a", 0, 0, 0], ["B", "2a", 0.1852, 0, 0.6568], ["B", "2a", 0.3834, 0, 0.6312], ["B", "2a", 0.6939, 0, 0.8083], ["B", "4b", 0.0249, 0.1625, 0.324], ["B", "4b", 0.1327, 0.2568, 0.1185], ["B", "4b", 0.2509, 0.2543, 0.5141], ["B", "4b", 0.3566, 0.161, 0.304], ["C", "2a", 0.1965, 0, 0.9944], ["C", "2a", 0.5729, 0, 0.9232], ["C", "2a", 0.8177, 0, 0.701]], "relaxed_in": "r²SCAN", "starting_structure": "a calculated one from the Alexandria database"}, "values": {"lines_allowed_by_symmetry": 42, "strongest_line_cm-1": 1035, "strongest_line_percent_of_area": 25, "strongest_line_efficiency_1e-9_per_cm_per_sr": 570, "total_efficiency_1e-9_per_cm_per_sr": 2300, "lines": [{"frequency_cm-1": 390, "symmetry": "A′", "area_percent_of_strongest": 1, "kinetic_energy_and_motion": "B 92%"}, {"frequency_cm-1": 492, "symmetry": "A′", "area_percent_of_strongest": 25, "kinetic_energy_and_motion": "B 59%, C 41%"}, {"frequency_cm-1": 719, "symmetry": "A′", "area_percent_of_strongest": 14, "kinetic_energy_and_motion": "B 95%"}, {"frequency_cm-1": 766, "symmetry": "A′", "area_percent_of_strongest": 10, "kinetic_energy_and_motion": "B 89%"}, {"frequency_cm-1": 1035, "symmetry": "A′", "area_percent_of_strongest": 100, "kinetic_energy_and_motion": "B 53%, C 47%; stretches B–C"}, {"frequency_cm-1": 1068, "symmetry": "A′", "area_percent_of_strongest": 24, "kinetic_energy_and_motion": "B 91%"}, {"frequency_cm-1": 1089, "symmetry": "A″", "area_percent_of_strongest": 13, "kinetic_energy_and_motion": "B 76%, C 24%; stretches B–C"}, {"frequency_cm-1": 1095, "symmetry": "A′", "area_percent_of_strongest": 86, "kinetic_energy_and_motion": "B 60%, C 40%; stretches B–C"}, {"frequency_cm-1": 1132, "symmetry": "A′", "area_percent_of_strongest": 28, "kinetic_energy_and_motion": "B 55%, C 45%; stretches B–C"}, {"frequency_cm-1": 1620, "symmetry": "A′", "area_percent_of_strongest": "<1", "kinetic_energy_and_motion": "B 64%, C 36%; stretches B–C"}], "other_lines_cm-1": [424, 444, 475, 499, 514, 534, 541, 556, 570, 594, 625, 694, 702, 722, 729, 736, 736, 784, 805, 808, 818, 840, 840, 854], "optical_modes_by_where_symmetry_allows_them": {"Raman and infrared": "24A′ + 18A″"}, "mean_electronic_permittivity": 6.77}, "ground_state": {"method": "r²SCAN", "program": "dft", "energy_above_hull_meV_per_atom": 0, "magnetic_order": "none"}, "notes_on_the_results": {"notes": ["Of the 42 lines, 10 are described in full, and 8 of the highest aren't listed at all. What is described has about 76% of the area, and takes in the 8 strongest.", "The line at 1095 cm⁻¹ is 86% as strong as the strongest, so a small error could make them change places.", "Polar modes are given at their transverse frequencies, with only the Raman area that is scattered near those. Their longitudinal and oblique waves scatter at other frequencies, up to 1650 cm⁻¹, and are left out of the lines, the total and the shares."]}, "run_times": {"this_property": ["r²SCAN DFPT Γ-point phonons, permittivity and Born charges with their ground state (15 atoms, 80 k-points, 96-point k-mesh for the field's response in a reduced basis): 5.4 min on 16 vCPUs (AMD EPYC).", "r²SCAN DFPT Raman tensors and χ⁽²⁾ with their ground state (15 atoms, 3×3×3 k-mesh, 8×8×8 k-mesh for the field's response in a reduced basis): 7.8 min on 16 vCPUs (Intel Xeon).", "Together these used 3.5 vCPU-hours."]}}